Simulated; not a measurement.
{"formula": "La2Ag2O2TeSe", "space_group": "P4mm", "property": "spin–orbit splittings at the band edges", "method": {"name": "r²SCAN with spin–orbit coupling", "program": "dft", "known_error": "In our tests on 11 semiconductors with no atom heavier than tellurium, r²SCAN's split-off energies were typically 5% under the measured ones (in Carrier and Wei, arXiv:cond-mat/0403409), while its gaps are usually too narrow, and its spin splittings have had only one test against measurement (Sakano et al., arXiv:1205.3005)."}, "notes": ["The bands, and so the gap, were made self-consistent with spin–orbit coupling, with no atom moved.", "The remaining notes are on the crystal's structure and ground state.", "r²SCAN puts Cu's and Ag's filled d levels too high, so such a compound's gap is typically 0.6 to 1.1 eV too narrow, and can close.", "With spin–orbit coupling a gap in r²SCAN is usually too narrow, so it needn't be nearer the real one than the gap without."], "structure": {"cell": {"a": 4.183, "c": 9.701}, "sites": [["Ag", "2c", 0.5, 0, 0], ["La", "1a", 0, 0, 0.3555], ["La", "1b", 0.5, 0.5, 0.5995], ["O", "2c", 0.5, 0, 0.4788], ["Te", "1a", 0, 0, 0.7943], ["Se", "1b", 0.5, 0.5, 0.1888]], "relaxed_in": "r²SCAN", "starting_structure": "a calculated one from the Open Quantum Materials Database"}, "values": {"r²SCAN_gap_without_the_coupling_eV": 1.64, "r²SCAN_gap_with_the_coupling_eV": 1.45, "valence_top_at": "Γ", "conduction_bottom_at": "Γ", "valence_spin_splitting_meV": 0, "valence_spin_splitting_coefficient_α_eV_Å": 0.07, "conduction_spin_splitting_meV": 0, "conduction_spin_splitting_coefficient_α_eV_Å": "under 0.05"}, "ground_state": {"method": "r²SCAN", "program": "dft", "energy_above_hull_meV_per_atom": 3, "magnetic_order": "none"}, "notes_on_the_results": {"notes": ["Without the coupling, neither edge is a threefold level that lies clear of the other bands, so no split-off energy is given.", "Spins at the valence edge: the band's two branches lie within 1 meV of each other. Near Γ they part by 2αk, with a linear coefficient α of 0.07 eV Å across [0 0 1] and next to nothing along it. The two branches carry next to no spin.", "Spins at the conduction edge: the band's two branches lie within 1 meV of each other. Near Γ they have no splitting that is linear in k, or one with a coefficient under 0.05 eV Å. The fit gives about 0.036, which is too small to be resolved here."]}, "run_times": {"this_property": ["r²SCAN+SOC single point with band energies (8 atoms, 64 k-points, with a search for the band edges over many further k-points): 36 s on 16 vCPUs (AMD EPYC)."]}}